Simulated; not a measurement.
{"formula": "NH4(H2O2)F", "space_group": "Pnma", "property": "electric field gradients and quadrupole couplings", "method": {"name": "r²SCAN+rVV10", "program": "dft", "known_error": "In our tests on 74 crystals, 83 quadrupole couplings of various elements lay typically 10% from the measured ones, and within 25% four times in five, though small ones can be far off."}, "notes": ["The gradients are for atoms at rest. Vzz is the tensor's principal value of largest size. A coupling is the size of eQVzz/h, for the isotope's tabulated quadrupole moment Q (Stone, IAEA, INDC(NDS)-0833, 2021). A site's number counts its element's sites in the structure's order.", "Our tests had no ²H, and no ¹⁴N in a molecule. Where water or a CH₃, NH₃ or NH₄ group turns, a measured coupling is an average, and can be far smaller.", "The remaining notes are on the crystal's structure and ground state.", "In a crystal of molecules, the gap in r²SCAN+rVV10 was typically 35 to 45% narrower than by G₀W₀ in our tests."], "values": {"sites": {"N": {"Vzz_1e21_V_per_m2": -0.55, "asymmetry": 0.72, "Vzz_axis": "towards a neighbouring H", "isotope": "14N", "quadrupole_coupling_size_MHz": 0.273, "highest_NQR_line_MHz": 0.254}, "H1": {"Vzz_1e21_V_per_m2": 2.64, "asymmetry": 0.0, "isotope": "2H", "quadrupole_coupling_size_MHz": 0.183, "highest_NQR_line_MHz": 0.137}, "H2": {"Vzz_1e21_V_per_m2": 2.48, "asymmetry": 0.01, "isotope": "2H", "quadrupole_coupling_size_MHz": 0.172, "highest_NQR_line_MHz": 0.129}, "H3": {"Vzz_1e21_V_per_m2": 2.53, "asymmetry": 0.3, "isotope": "2H", "quadrupole_coupling_size_MHz": 0.175, "highest_NQR_line_MHz": 0.144}, "H4": {"Vzz_1e21_V_per_m2": 2.78, "asymmetry": 0.02, "isotope": "2H", "quadrupole_coupling_size_MHz": 0.192, "highest_NQR_line_MHz": 0.145}, "O": {"Vzz_1e21_V_per_m2": 28.3, "asymmetry": 0.69, "isotope": "17O", "quadrupole_coupling_size_MHz": 17.5, "highest_NQR_line_MHz": 4.89}, "F": {"Vzz_1e21_V_per_m2": 2.91, "asymmetry": 0.38}}}, "structure": {"cell": {"a": 7.65, "b": 9.048, "c": 4.36}, "sites": [["N", "4c", 0.1947, 0.25, 0.225], ["H", "4c", 0.2677, 0.25, 0.0254], ["H", "4c", 0.2782, 0.25, 0.4128], ["H", "8d", 0.0185, 0.5957, 0.2721], ["H", "8d", 0.117, 0.157, 0.2331], ["O", "8d", 0.0298, 0.5019, 0.6596], ["F", "4c", 0.4076, 0.25, 0.7165]], "relaxed_in": "r²SCAN+rVV10", "starting_structure": "a measured one from the Crystallography Open Database"}, "ground_state": {"method": "r²SCAN+rVV10", "program": "dft", "energy_above_hull_meV_per_atom": 271, "magnetic_order": "none"}, "notes_on_the_results": {"notes": ["By Löwdin's projections, N's p orbital along the axis of Vzz holds 1.43 electrons, and the two across it 1.41 each on average. These counts move charge from anions to cations, so they compare only between sites with like neighbours, and to about 0.03 electron. In our tests an imbalance of under 0.2 electron followed the gradient poorly.", "The remaining notes are on the crystal's structure and ground state.", "Its volume ends 8% smaller than in the measured structure from which it began. The calculation leaves out thermal and zero-point expansion."]}, "run_times": {"this_property": ["r²SCAN+rVV10 single point with electric field gradients (40 atoms, 120 k-points): 7 s on 16 vCPUs (Intel Xeon).", "r²SCAN+rVV10 single point (40 atoms, 120 k-points): 9 s on 16 vCPUs (Intel Xeon).", "Together these used 4.3 vCPU-minutes."]}}